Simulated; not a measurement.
{"material": "A free film of monoclinic (P2₁/c) Hf0.5Zr0.5O2 with (001) faces, 6 layers of cations thick, in a 2×1 cell, at its crystal's own lattice, bare, doped with 1 × (1 Ge for Hf) in the cell", "series": ["A free film of Hf0.5Zr0.5O2, 6 layers of cations thick, with 4 in each, at its crystal's own lattice, doped with 1 × (1 Ge for Hf) in the cell. What changes is the phase and its face.", "A free film of a compound in the phase monoclinic (P2₁/c) with (001) faces, 6 layers of cations thick, in a 2×1 cell, at its crystal's own lattice, bare, doped with 1 × (1 Ge for the host's cation) in the cell. What changes is the compound.", "A free film of monoclinic (P2₁/c) Hf0.5Zr0.5O2 with (001) faces, 6 layers of cations thick, in a 2×1 cell, at its crystal's own lattice, bare, doped with 1 × (a dopant's neutral group) in the cell. What changes is the dopant."], "method": "Plane-wave PAW DFT in VASP 6.6.1, with static nuclei and a 600 eV cutoff, on a neutral periodic film of Zr12Hf11GeO48 with 14 Å of vacuum and a dipole correction. It was cut from the crystal's r²SCAN+rVV10 structure (indexed on a cell of 5.109, 5.208 and 5.269 Å at 90.0°, 99.2° and 90.0°), with a face of 10.217 × 5.208 Å at 90.0°. Hf and Zr fill alternate planes, which cross the film. Energies are on a 1×2 k-mesh that is shifted off Γ. Levels are on a 1×2 one with Γ, which can miss a band's edge, and so are HSE06's energies, as differences from r²SCAN+rVV10's. One-shot HSE06 is HSE06's energy and levels on r²SCAN+rVV10's orbitals, without self-consistency. There is no vibrational energy, substrate or electrode. The cell has 24 cation sites, 4 in each layer, so the dopants aren't dilute. At each depth the learned potential PET-MAD, with an electrostatic term of ours, searched their sites and surroundings, from the undoped film's r²SCAN+rVV10 structure. The dopants stay in the named layers of cations, or for an anion beside them, and anything that only balances their charge may lie about a layer further. The middle is only 2 layers under a face's, so it isn't the bulk. It is both central layers, which dopants may share, so the sign of the vacuum's step there can depend on which the search took. A dopant may also take a Zr's place, and that Zr then takes a nearby Hf's in its layer. r²SCAN+rVV10 relaxed the lowest few, with every atom free and steps from PET-MAD, and the other functionals' values are single points on the lowest that keeps the phase, or failing that the lowest. For the solution energy the undoped film takes up 1 cation of rutile GeO2 and gives off 1 cation of monoclinic HfO2. By our own mark, a doped film keeps its phase if the bonds of the half of its cations that lie furthest from the dopants are, as vectors, within 0.16 Å of the undoped film's on average.", "known_errors": ["r²SCAN+rVV10's segregation energies, against 4 estimated from annealed surfaces (Y in ZrO2 and Al2O3, Ca in MgO and Mg in Al2O3): 143% off on average (our mark is 50%), and 3 are too large in size; 4 of 4 have the right sign. This missed our marks. Their trends across dopants, and the solution energies, are unchecked.", "The crystals' ionisation energies in HSE06, one-shot or self-consistent, against 9 from photoemission on oxides and GaN: 7% off on average (our mark is 10%), and 3 are too large in size; the changes between them are 71% off (mark 50%), and 24 of 27 go the right way. This missed our marks.", "A search with twice the effort, from another seed, found a lower form, by over 0.05 eV a cell, in 3 of 35 of the dopants' depths that keep their phase. The largest gain was 1.05 eV a cell, or 70% of their mean solution energy.", "In PBEsol, Quantum ESPRESSO's energies for each area differ from VASP's by 1.1% on average, in 82 of our bare films.", "On average over the 306 of our bare Hf0.5Zr0.5O2 films that had both, one-shot HSE06 differs from self-consistent HSE06 by 0.2% in the energy for each area, +0.05 eV (+0.6%) in the ionisation energy and +0.13 eV (+2.4%) in the gap.", "A dopant's own empty level may be further off. One-shot gaps are wider than self-consistent ones by 10% in TiO2, 32% in CeO2, and within 5% of them in our other compounds that had both.", "A doped film often has several nearly tied forms, and which is lowest can change the vacuum's step by 1 eV, or as much as its whole size."], "thickness_at_the_crystal's_density_nm": 1.56, "segregation_energy_eV_per_Ge": {"about": "The film's energy with the dopants there, over that with them in its middle.", "in the top layer": {"r²SCAN+rVV10": -1.283, "r²SCAN": -1.286, "PBEsol": -1.359, "LDA": -1.468, "one-shot HSE06": -1.535, "methods_agree_on_the_sign": "yes"}, "in the second layer": {"r²SCAN+rVV10": -0.319, "r²SCAN": -0.327, "PBEsol": -0.412, "LDA": -0.435, "one-shot HSE06": -0.457, "methods_agree_on_the_sign": "yes"}}, "about_the_edges": "Against the vacuum beside each face. The film's own edges are its last filled and first empty levels, wherever in the film they lie.", "the_undoped_film's_own_edges_eV": {"r²SCAN+rVV10": {"top": {"ionisation_energy": 7.33, "electron_affinity": 3.25}, "bottom": {"ionisation_energy": 7.81, "electron_affinity": 3.73}, "gap": 4.08}, "one-shot HSE06": {"top": {"ionisation_energy": 8.1, "electron_affinity": 2.8}, "bottom": {"ionisation_energy": 8.58, "electron_affinity": 3.28}, "gap": 5.3}}, "about_the_sites": "Coordinations are Hoppe's effective ones, with their weighted bond lengths, and charges are Bader's.", "with_the_dopants": {"in the top layer": {"search": "PET-MAD relaxed 185 starts, of which 0 left the phase, and r²SCAN+rVV10 relaxed 4. Of PET-MAD's starts, 11 came from the forms that like dopants or hosts take. The others ended +0.02, +0.26 and +0.61 eV from this one.", "r²SCAN+rVV10_change_in_the_bonds_far_from_them_A": 0.02, "that_change_in_each_layer_from_the_top_A": [0.77, 0.33, 0.09, 0.03, 0.02, 0.01], "solution_energy_eV_per_Ge": {"r²SCAN+rVV10": -0.642, "r²SCAN": -0.686, "PBEsol": -0.807, "LDA": -0.766, "one-shot HSE06": -0.902, "methods_agree_on_the_sign": "yes"}, "change_from_the_undoped_film_in_the_top's_vacuum_over_the_bottom's_eV": {"PBEsol": 0.28, "LDA": 0.29}, "the_film's_own_edges_eV": {"r²SCAN+rVV10": {"top": {"ionisation_energy": 7.96, "electron_affinity": 3.58}, "bottom": {"ionisation_energy": 8.12, "electron_affinity": 3.74}, "gap": 4.38}, "one-shot HSE06": {"top": {"ionisation_energy": 8.71, "electron_affinity": 3.09}, "bottom": {"ionisation_energy": 8.87, "electron_affinity": 3.25}, "gap": 5.62}}, "r²SCAN+rVV10_sites": [{"what": "Ge", "depth_under_the_top_layer_A": -0.19, "coordination": 3.9, "bond_A": 1.755, "bader_charge_e": 2.44}]}, "in the second layer": {"search": "PET-MAD relaxed 187 starts, of which 0 left the phase, and r²SCAN+rVV10 relaxed 5. Of PET-MAD's starts, 13 came from the forms that like dopants or hosts take. The others ended +0.00, +0.23, +0.24 and +0.29 eV from this one.", "r²SCAN+rVV10_change_in_the_bonds_far_from_them_A": 0.05, "that_change_in_each_layer_from_the_top_A": [0.57, 0.33, 0.11, 0.05, 0.03, 0.02], "solution_energy_eV_per_Ge": {"r²SCAN+rVV10": 0.322, "r²SCAN": 0.272, "PBEsol": 0.141, "LDA": 0.267, "one-shot HSE06": 0.176, "methods_agree_on_the_sign": "yes"}, "change_from_the_undoped_film_in_the_top's_vacuum_over_the_bottom's_eV": {"PBEsol": 0.72, "LDA": 0.74}, "the_film's_own_edges_eV": {"r²SCAN+rVV10": {"top": {"ionisation_energy": 8.14, "electron_affinity": 4.06}, "bottom": {"ionisation_energy": 7.81, "electron_affinity": 3.73}, "gap": 4.08}, "one-shot HSE06": {"top": {"ionisation_energy": 8.91, "electron_affinity": 3.62}, "bottom": {"ionisation_energy": 8.58, "electron_affinity": 3.29}, "gap": 5.29}}, "r²SCAN+rVV10_sites": [{"what": "Ge", "depth_under_the_top_layer_A": 2.97, "coordination": 5.2, "bond_A": 1.885, "bader_charge_e": 2.5}]}, "in the middle": {"search": "PET-MAD relaxed 185 starts, of which 0 left the phase, and r²SCAN+rVV10 relaxed 3. Of PET-MAD's starts, 11 came from the forms that like dopants or hosts take. The others ended +0.04 and +0.06 eV from this one.", "r²SCAN+rVV10_change_in_the_bonds_far_from_them_A": 0.05, "that_change_in_each_layer_from_the_top_A": [0.02, 0.03, 0.07, 0.2, 0.15, 0.1], "solution_energy_eV_per_Ge": {"r²SCAN+rVV10": 0.641, "r²SCAN": 0.599, "PBEsol": 0.553, "LDA": 0.702, "one-shot HSE06": 0.633, "methods_agree_on_the_sign": "yes"}, "change_from_the_undoped_film_in_the_top's_vacuum_over_the_bottom's_eV": {"PBEsol": -0.16, "LDA": -0.16}, "the_film's_own_edges_eV": {"r²SCAN+rVV10": {"top": {"ionisation_energy": 7.34, "electron_affinity": 3.35}, "bottom": {"ionisation_energy": 8.0, "electron_affinity": 4.02}, "gap": 3.99}, "one-shot HSE06": {"top": {"ionisation_energy": 8.11, "electron_affinity": 2.92}, "bottom": {"ionisation_energy": 8.77, "electron_affinity": 3.58}, "gap": 5.19}}, "r²SCAN+rVV10_sites": [{"what": "Ge", "depth_under_the_top_layer_A": 7.61, "coordination": 5.0, "bond_A": 1.882, "bader_charge_e": 2.48}]}}, "r²SCAN+rVV10_structure_with_the_dopants_in_the_top_layer": {"cell_A": [[10.217, 0.0, 0.0], [0.0, 5.208, 0.0], [0.0, 0.0, 29.3]], "fractional_positions": {"O": "0.1993 0.6735 0.7617; 0.6774 0.1232 0.7571; 0.9775 0.1983 0.7561; 0.3820 0.1227 0.7484; 0.4451 0.6407 0.7116; 0.9281 0.7034 0.7068; 0.7047 0.3115 0.6777; 0.1993 0.3405 0.6746; 0.2368 0.8385 0.6739; 0.7169 0.8236 0.6695; 0.9604 0.2473 0.6656; 0.4716 0.2301 0.6584; 0.9757 0.8046 0.6140; 0.4784 0.7871 0.6109; 0.2775 0.2579 0.5919; 0.7756 0.2717 0.5916; 0.2339 0.7511 0.5857; 0.7376 0.7613 0.5816; 0.0400 0.2246 0.5703; 0.5399 0.2149 0.5651; 0.0139 0.7066 0.5225; 0.5137 0.7077 0.5210; 0.8196 0.2507 0.5037; 0.3189 0.2508 0.5035; 0.2761 0.7596 0.4958; 0.7799 0.7606 0.4924; 0.0847 0.3005 0.4784; 0.5879 0.3067 0.4758; 0.0564 0.8044 0.4308; 0.5632 0.7979 0.4300; 0.8603 0.2635 0.4152; 0.3615 0.2556 0.4150; 0.3198 0.7486 0.4073; 0.8224 0.7600 0.4019; 0.1238 0.2162 0.3887; 0.6242 0.2321 0.3860; 0.1262 0.7446 0.3366; 0.6231 0.7925 0.3325; 0.8917 0.2667 0.3295; 0.3772 0.1881 0.3268; 0.3820 0.6966 0.3224; 0.8782 0.7719 0.3114; 0.1609 0.2897 0.2959; 0.6565 0.3440 0.2930; 0.1087 0.7892 0.2458; 0.3949 0.8542 0.2412; 0.6755 0.8395 0.2393; 0.9038 0.2882 0.2383", "Ge": "0.3129 0.8410 0.7299", "Zr": "0.0713 0.4617 0.7239; 0.8308 0.0551 0.7176; 0.8394 0.5588 0.6413; 0.3474 0.5369 0.6393; 0.3865 0.9614 0.5515; 0.8917 0.9687 0.5511; 0.4314 0.5485 0.4613; 0.9318 0.5459 0.4604; 0.4726 0.9629 0.3720; 0.9771 0.9680 0.3698; 0.0120 0.5211 0.2768; 0.5385 0.6595 0.2718", "Hf": "0.5379 0.3019 0.7221; 0.1228 0.0670 0.6293; 0.6265 0.0547 0.6239; 0.1692 0.4660 0.5377; 0.6701 0.4676 0.5361; 0.2108 0.0463 0.4481; 0.7133 0.0535 0.4467; 0.2576 0.4494 0.3581; 0.7439 0.4884 0.3565; 0.2519 0.9386 0.2837; 0.7875 0.0749 0.2741"}}, "run_times": ["a crystal's r²SCAN+rVV10 relaxation in VASP, with steps from PET-MAD, 7 runs (12 to 24 atoms): 246 to 776 s each on 16 vCPUs (AMD EPYC, Intel Xeon).", "a search of the faces with the learned potential PET-MAD, 4 runs (36 to 72 atoms): 219 to 600 s each on 16 vCPUs (AMD EPYC, Intel Xeon).", "a film's r²SCAN+rVV10 relaxation in VASP, with steps from PET-MAD, 16 runs (36 to 72 atoms): 715 to 1,717 s each on 16 vCPUs (AMD EPYC, Intel Xeon).", "a search of the dopants' sites with the learned potential PET-MAD, 6 runs (72 atoms): 91 to 231 s each on 32 vCPUs (AMD EPYC, Intel Xeon).", "a search of the dopants' sites with the learned potential PET-MAD, 9 runs (72 atoms): 45 to 143 s each on 8 vCPUs (AMD EPYC, Intel Xeon).", "a film's single points in VASP, in r²SCAN+rVV10, r²SCAN, PBEsol and the LDA, with Bader's charges by critic2, 4 runs (72 atoms): 1,540 to 2,317 s each on 16 vCPUs (AMD EPYC, Intel Xeon).", "a film's one-shot HSE06 single point in VASP, after one in r²SCAN+rVV10, 4 runs (72 atoms): 892 to 1,168 s each on 16 vCPUs (AMD EPYC, Intel Xeon).", "a crystal's single points in VASP, in r²SCAN+rVV10, r²SCAN, PBEsol and the LDA, with Bader's charges by critic2, 2 runs (6 to 24 atoms): 253 to 379 s each on 8 vCPUs (AMD EPYC).", "a crystal's one-shot HSE06 single point in VASP, after one in r²SCAN+rVV10 (24 atoms): 148 s on 16 vCPUs (AMD EPYC).", "a crystal's r²SCAN+rVV10 relaxation in VASP, with steps from PET-MAD (6 atoms): 334 s on 8 vCPUs (AMD EPYC).", "a crystal's one-shot HSE06 single point in VASP, after one in r²SCAN+rVV10, 2 runs (6 to 12 atoms): 135 to 269 s each on 8 vCPUs (AMD EPYC).", "a crystal's single points in VASP, in r²SCAN+rVV10, r²SCAN, PBEsol and the LDA, with Bader's charges by critic2 (12 atoms): 176 s on 16 vCPUs (AMD EPYC)."]}